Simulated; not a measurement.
{"formula": "Mn2Cu2Al3", "space_group": "Cmmm", "property": "Bader charges", "method": {"name": "r²SCAN, with Bader's analysis of the density", "program": "our DFT code", "known_error": "In our tests on over 100 crystals, our DFT code's and VASP's mean charges of an element differed by 0.01 e in the median, and by about 0.3 e at most, in perchlorates, where our DFT code's match a calculation with all the electrons."}, "notes": ["Sites are numbered by element in the order of the structure's list, and are given only where an element's atoms differ by 0.05 e or more.", "A Bader charge is not an oxidation state: in a salt it's usually smaller, and in an alloy it also counts how the atoms share the space.", "Our own script averages the atoms' charges, and gives any maximum of the density on a bond between two like atoms of a non-metal or metalloid to those atoms.", "Electrons between the atoms, as in an electride, count as an atom's unless the density has a maximum there.", "The remaining notes are on the crystal's structure and ground state.", "r²SCAN can give a metal moments that are too large, or that the real one lacks, and can choose the wrong order."], "values": {"mean_charges_e": {"Mn": -0.22, "Cu": -1.07, "Al": 0.86}, "charges_of_unlike_sites_e": {"Al1": 0.45, "Al2": 1.07}, "mean_basin_volumes_Å3": {"Mn": 14.9, "Cu": 16.1, "Al": 10.9}}, "structure": {"cell": {"a": 3.848, "b": 18.226, "c": 2.7}, "sites": [["Mn", "4i", 0, 0.0726, 0], ["Cu", "4i", 0, 0.2109, 0], ["Al", "2c", 0.5, 0, 0.5], ["Al", "4j", 0, 0.3443, 0.5]], "relaxed_in": "r²SCAN", "starting_structure": "a calculated one from the Alexandria database"}, "ground_state": {"method": "r²SCAN", "program": "our DFT code", "energy_above_hull_meV_per_atom": 53, "magnetic_order": "antiferromagnetic"}, "run_times": {"this_property": ["Our DFT code, r²SCAN single point with Bader charges (14 atoms, 480 k-points, spin-polarised): 33 s on 16 vCPUs (AMD EPYC)."]}}